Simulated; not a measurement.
{"formula": "Ba2Ag3InBi4", "space_group": "P-4m2", "property": "optical response and colour of a metal", "method": {"name": "r²SCAN+rVV10", "program": "dft", "known_error": "In our tests on 21 metals, its reflectance near 633 nm missed the measured one by 4 percentage points in the median, but by 19 to 28 in copper, TiN and AuAl₂, and in an earlier test by 38 in VN."}, "notes": ["The spectrum is that of independent particles, without local fields or spin–orbit coupling. The free electrons' damping isn't calculated, but taken as 0.1 eV. The transitions between bands are smeared by 0.1 eV, and their lifetimes, which would smooth peaks and dips, are left out.", "A reflectance is a flat surface's at normal incidence, and the colour is that of its mirror reflection in daylight. They and ε are means over polarisations. The film is free-standing and has that mean ε, and the sunlight is AM1.5G. The sphere is far smaller than the wavelength, and a value for a range is a mean over photon energy.", "r²SCAN+rVV10 puts the filled d bands of Ag too high, so any transitions from them begin too low, in a true metal by some tenths of an eV.", "The lowest plasmon is taken as the first energy at which ε₁ rises through zero with an ε₂ under 2, or under 5 if that zero is sharp. The strongest peak of energy loss can lie far higher. Over 8 eV ε₁ often grazes zero, so the plasmon can be many eV wide, and another zero could have counted. Its energy hasn't been tested against measurement."], "values": {"unscreened_plasma_energy_of_free_electrons_eV": 4.14, "least_unscreened_plasma_energy_over_polarisations_eV": 0.48, "polarisation_of_plasmon_and_onset": "across c", "lowest_plasmon_eV": 10.56, "interband_onset_eV": null, "reflectance_percent": {"450 nm": 50, "550 nm": 49, "633 nm": 49, "650 nm": 49}, "permittivity_at_633_nm": {"ε1": 4.4, "ε2": 18}, "interband_ε2": {"0.5 eV": 26, "0.75 eV": 14, "1 eV": 12, "1.25 eV": 12, "1.5 eV": 15, "2 eV": 17, "3 eV": 13, "5 eV": 5.6}, "colour_CIELAB": {"L*": 75, "a*": 0, "b*": -1, "C*": 1}, "sunlight_absorbed_by_an_opaque_piece_percent": 47, "daylight_through_a_10_nm_film_percent": 26, "width_of_hyperbolic_range_eV": 0.24, "absorption_of_a_small_sphere_in_water_um2_per_um3": {"400 to 700 nm": 16, "700 to 1350 nm": 6.6}, "mean_interband_ε2_from_800_to_2500_nm": 15}, "structure": {"cell": {"a": 5.084, "c": 11.666}, "sites": [["Ba", "2g", 0, 0.5, 0.2552], ["Ag", "1a", 0, 0, 0], ["Ag", "2g", 0, 0.5, 0.6237], ["In", "1b", 0.5, 0.5, 0], ["Bi", "1c", 0.5, 0.5, 0.5], ["Bi", "1d", 0, 0, 0.5], ["Bi", "2g", 0, 0.5, 0.8639]], "relaxed_in": "r²SCAN+rVV10", "starting_structure": "a calculated one from the Alexandria database"}, "ground_state": {"method": "r²SCAN+rVV10", "program": "dft", "energy_above_hull_meV_per_atom": 52, "magnetic_order": "none"}, "notes_on_the_results": {"notes": ["The free electrons' plasma energy is 4.14 eV (5.1 across c and 0.5 along c). The plasmon is given for light polarised across c, where the crystal conducts best. That polarisation's ε₁ first rises through zero at 1.59 eV, but with an ε₂ of 14 that is too damped to count as a plasmon. The lowest zero that is sharp, or has little loss, is the plasmon at 10.56 eV.", "Up to 8 eV, the mean ε₂ of the transitions between bands has a local peak of 18 at 1.8 eV. For light polarised across c, the ε₂ of the transitions between bands is already over 1 at 0.3 eV, the lowest energy that is looked at, so no onset is given. A clear window, in which it stays under 1 just above the plasmon, is looked for only where the plasmon lies under 5 eV.", "At 633 nm, depending on the polarisation, it reflects 47% across c and 51% along c, a contrast of 4 points.", "The absorption of a small sphere of it in water has no strong, clear peak between 0.5 and 5 eV, but rises to 95 μm² per μm³ by 5 eV. The sphere's plasmon needs ε₁ near −3.5 and a small ε₂.", "From 0.3 eV, the lowest energy that is looked at, to 0.54 eV the crystal is hyperbolic: ε₁ is negative for one polarisation and positive for another, and in both larger in size than ε₂. The loss matters least at 0.40 eV, where ε is −133 + 70i across c and 31 + 16i along c. Its upper end is set by the positive ε₁, and just beyond it ε is 20 + 21i along c. The next widest such range is from 0.69 to 0.89 eV."]}, "run_times": {"this_property": ["r²SCAN+rVV10 single point with independent-particle optics (10 atoms, 196 k-points, 98-point k-mesh for the optics, 169 bands, k·p interpolation between the k-points): 76 s on 4 vCPUs (AMD EPYC)."]}}